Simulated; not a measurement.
{"formula": "C2H6N4O", "space_group": "P2_1/c", "property": "phonon spectrum", "method": {"name": "harmonic phonons by finite displacements in r²SCAN+rVV10", "program": "The DFT code for the forces and phonopy 4.13 for the dynamical matrices, with our own scripts for the force constants, their interpolation and the sums", "known_error": "In our tests of r²SCAN on insulators without moments, the highest optical frequency at Γ, without any longitudinal shift, was typically 1.3% from the measured one (91 crystals) and the entropy at 298 K 1.2% (62), with nine in ten within about 6 and 4%, but one soft polar mode was 30% too low. Those tests had phonopy's usual interpolation, and not this one, which hasn't been tested against measurement. It's least sure for the softest sound waves, which it can make too stiff or too soft, and so for the displacements, above all in layers, chains or molecules."}, "notes": ["The force constants are from frozen waves at 8 distinct wavevectors, on a superlattice that is at least 7 Å across. One further wave was calculated apart, and the interpolation doesn't use it.", "The LO–TO splitting is from Born charges and ε∞ found by perturbation theory with r²SCAN.", "The optical frequencies at Γ are without the shift of the longitudinal modes.", "The sums over the modes are given whether or not the crystal survives to each temperature, and leave out anharmonicity and thermal expansion.", "The low modes, which move whole molecules or free atoms against one another, weren't tested against measurement.", "An instability between the calculated wavevectors could be missed, as could a weak one to a uniform strain.", "The Debye temperature is that of a Debye spectrum with the same mean frequency, and can lie far from the usual one, which rests on the sound waves.", "Wavevectors q are in the reciprocal axes of the conventional cell.", "The remaining notes are on the crystal's structure and ground state.", "In a crystal of molecules, the gap in r²SCAN+rVV10 was typically 35 to 45% narrower than by G₀W₀ in our tests."], "caution": "Some of these results are doubtful; see the notes after them.", "structure": {"cell": {"a": 3.712, "b": 10.996, "c": 11.01, "beta": 91.75}, "sites": [["C", "4e", 0.0825, 0.1678, 0.2558], ["C", "4e", 0.1793, 0.7442, 0.9121], ["H", "4e", 0.1731, 0.1146, 0.8023], ["H", "4e", 0.2308, -0.0076, 0.897], ["H", "4e", 0.2721, 0.5613, 0.9118], ["H", "4e", 0.3958, 0.6372, 0.0462], ["H", "4e", 0.5133, 0.1128, 0.9102], ["H", "4e", 0.4819, 0.518, 0.7117], ["O", "4e", 0.1764, 0.6586, 0.4728], ["N", "4e", 0.0567, 0.7364, 0.7932], ["N", "4e", 0.2159, 0.0854, 0.3086], ["N", "4e", 0.3087, 0.6402, 0.9585], ["N", "4e", 0.3569, 0.0608, 0.8502]], "relaxed_in": "r²SCAN+rVV10", "starting_structure": "a measured one from the Crystallography Open Database"}, "values": {"has_imaginary_modes": null, "highest_frequency_cm-1": 3608, "optical_frequencies_at_gamma_cm-1": [44, 57, 67, 68, 77, 82, 91, 92, 102, 104, 106, 112, 118, 126, 128, 128, 130, 130, 139, 152, 163, 163, 167, 170, 178, 183, 190, 192, 196, 212, 213, 220, 220, 248, 249, 252, 265, 266, 269, 276, 306, 405, 410, 414, 420, 473, 476, 478, 481, 482, 485, 485, 491, 506, 509, 514, 518, 526, 549, 551, 555, 559, 577, 581, 583, 591, 592, 592, 597, 696, 700, 708, 709, 722, 726, 727, 730, 761, 763, 763, 765, 941, 943, 944, 948, 1119, 1120, 1135, 1143, 1280, 1285, 1287, 1288, 1397, 1420, 1426, 1427, 1433, 1451, 1453, 1462, 1488, 1490, 1498, 1501, 1509, 1511, 1516, 1529, 1584, 1585, 1600, 1602, 1647, 1650, 1697, 1702, 1749, 1751, 1755, 1755, 1759, 1761, 1763, 1765, 2196, 2206, 2218, 2234, 3104, 3106, 3111, 3115, 3136, 3140, 3147, 3157, 3179, 3180, 3185, 3187, 3232, 3238, 3246, 3261, 3411, 3414, 3432, 3433, 3575, 3577, 3589, 3595], "highest_longitudinal_frequency_at_gamma_cm-1": 3608, "frequencies_at_zone_boundary_cm-1": {"q = (0, 1/2, 0)": [25, 25, 46, 46, 72, 72, 78, 78, 81, 81, 87, 87, 95, 95, 114, 114, 127, 127, 131, 131, 141, 141, 153, 153, 162, 162, 180, 180, 185, 185, 200, 200, 214, 214, 224, 224, 248, 248, 260, 260, 265, 265, 309, 309, 408, 408, 418, 418, 473, 473, 480, 480, 484, 484, 487, 487, 508, 508, 515, 515, 536, 536, 557, 557, 566, 566, 584, 584, 592, 592, 595, 595, 697, 697, 709, 709, 723, 723, 731, 731, 762, 762, 765, 765, 941, 941, 947, 947, 1119, 1119, 1140, 1140, 1282, 1282, 1288, 1288, 1404, 1404, 1428, 1428, 1439, 1439, 1461, 1461, 1498, 1498, 1502, 1502, 1514, 1514, 1518, 1518, 1591, 1591, 1602, 1602, 1663, 1663, 1699, 1699, 1750, 1750, 1755, 1755, 1759, 1759, 1764, 1764, 2208, 2208, 2234, 2234, 3105, 3105, 3115, 3115, 3138, 3138, 3157, 3157, 3182, 3182, 3186, 3186, 3236, 3236, 3267, 3267, 3422, 3422, 3437, 3437, 3576, 3576, 3593, 3593], "q = (0, 0, 1/2)": [34, 34, 43, 43, 65, 65, 76, 76, 83, 83, 95, 95, 103, 103, 110, 110, 121, 121, 129, 129, 141, 141, 154, 154, 161, 161, 175, 175, 190, 190, 194, 194, 219, 219, 229, 229, 240, 240, 262, 262, 280, 280, 286, 286, 407, 407, 418, 418, 476, 476, 478, 478, 483, 483, 489, 489, 507, 507, 518, 518, 534, 534, 553, 553, 572, 572, 583, 583, 591, 591, 594, 594, 698, 698, 708, 708, 726, 726, 728, 728, 762, 762, 764, 764, 942, 942, 948, 948, 1120, 1120, 1143, 1143, 1283, 1283, 1287, 1287, 1423, 1423, 1427, 1427, 1442, 1442, 1460, 1460, 1489, 1489, 1502, 1502, 1512, 1512, 1527, 1527, 1591, 1591, 1601, 1601, 1650, 1650, 1700, 1700, 1750, 1750, 1755, 1755, 1760, 1760, 1764, 1764, 2201, 2201, 2232, 2232, 3105, 3105, 3118, 3118, 3142, 3142, 3156, 3156, 3179, 3179, 3192, 3192, 3234, 3234, 3254, 3254, 3412, 3412, 3433, 3433, 3576, 3576, 3600, 3600], "q = (0, 1/2, 1/2)": [41, 41, 50, 50, 56, 56, 65, 65, 88, 88, 97, 97, 104, 104, 115, 115, 116, 116, 132, 132, 145, 145, 147, 147, 167, 167, 172, 172, 190, 190, 200, 200, 216, 216, 220, 220, 257, 257, 262, 262, 268, 268, 289, 289, 408, 408, 417, 417, 476, 476, 476, 476, 485, 485, 487, 487, 510, 510, 514, 514, 537, 537, 551, 551, 573, 573, 583, 583, 592, 592, 594, 594, 697, 697, 709, 709, 724, 724, 729, 729, 762, 762, 764, 764, 942, 942, 947, 947, 1120, 1120, 1141, 1141, 1284, 1284, 1286, 1286, 1414, 1414, 1426, 1426, 1442, 1442, 1460, 1460, 1496, 1496, 1506, 1506, 1514, 1514, 1515, 1515, 1590, 1590, 1602, 1602, 1660, 1660, 1698, 1698, 1749, 1749, 1755, 1755, 1760, 1760, 1764, 1764, 2210, 2210, 2230, 2230, 3105, 3105, 3114, 3114, 3143, 3143, 3154, 3154, 3182, 3182, 3186, 3186, 3236, 3236, 3262, 3262, 3425, 3425, 3428, 3428, 3577, 3577, 3595, 3595], "q = (1/2, 0, 0)": [48, 50, 71, 90, 92, 95, 97, 100, 106, 108, 110, 113, 115, 119, 123, 130, 133, 135, 140, 145, 146, 148, 153, 155, 159, 164, 167, 173, 173, 191, 191, 204, 218, 229, 233, 237, 238, 241, 249, 250, 254, 262, 262, 263, 401, 409, 410, 416, 460, 462, 463, 466, 505, 508, 508, 517, 520, 530, 534, 541, 552, 554, 565, 567, 576, 578, 590, 594, 595, 598, 600, 609, 714, 717, 720, 723, 726, 727, 731, 735, 774, 776, 778, 778, 939, 942, 942, 945, 1118, 1120, 1134, 1139, 1280, 1285, 1287, 1288, 1418, 1424, 1430, 1441, 1446, 1446, 1456, 1456, 1495, 1502, 1503, 1514, 1518, 1523, 1535, 1537, 1555, 1566, 1575, 1580, 1646, 1648, 1680, 1682, 1704, 1704, 1708, 1711, 1746, 1746, 1752, 1753, 2198, 2199, 2203, 2206, 3106, 3107, 3110, 3110, 3139, 3143, 3144, 3147, 3178, 3181, 3186, 3189, 3233, 3237, 3245, 3246, 3406, 3411, 3414, 3424, 3575, 3575, 3583, 3586], "q = (1/2, 0, 1/2)": [60, 60, 79, 79, 95, 95, 100, 100, 101, 101, 107, 107, 115, 115, 127, 127, 134, 134, 138, 138, 149, 149, 152, 152, 165, 165, 172, 172, 181, 181, 199, 199, 226, 226, 234, 234, 240, 240, 248, 248, 257, 257, 264, 264, 404, 404, 414, 414, 461, 461, 465, 465, 506, 506, 513, 513, 528, 528, 537, 537, 551, 551, 569, 569, 578, 578, 584, 584, 598, 598, 608, 608, 715, 715, 722, 722, 726, 726, 733, 733, 775, 775, 778, 778, 941, 941, 944, 944, 1119, 1119, 1137, 1137, 1283, 1283, 1287, 1287, 1424, 1424, 1433, 1433, 1446, 1446, 1457, 1457, 1498, 1498, 1509, 1509, 1520, 1520, 1536, 1536, 1561, 1561, 1578, 1578, 1647, 1647, 1681, 1681, 1704, 1704, 1709, 1709, 1746, 1746, 1752, 1752, 2199, 2199, 2205, 2205, 3106, 3106, 3110, 3110, 3141, 3141, 3145, 3145, 3179, 3179, 3188, 3188, 3235, 3235, 3246, 3246, 3407, 3407, 3420, 3420, 3575, 3575, 3584, 3584], "q = (1/2, 1/2, 0)": [61, 61, 85, 85, 90, 90, 92, 92, 95, 95, 110, 110, 122, 122, 128, 128, 138, 138, 144, 144, 146, 146, 150, 150, 166, 166, 174, 174, 183, 183, 193, 193, 226, 226, 230, 230, 236, 236, 251, 251, 258, 258, 265, 265, 405, 405, 414, 414, 462, 462, 463, 463, 505, 505, 515, 515, 523, 523, 536, 536, 556, 556, 565, 565, 580, 580, 588, 588, 595, 595, 607, 607, 716, 716, 722, 722, 727, 727, 732, 732, 775, 775, 778, 778, 940, 940, 944, 944, 1119, 1119, 1137, 1137, 1282, 1282, 1287, 1287, 1422, 1422, 1436, 1436, 1446, 1446, 1456, 1456, 1497, 1497, 1510, 1510, 1520, 1520, 1536, 1536, 1559, 1559, 1578, 1578, 1648, 1648, 1680, 1680, 1704, 1704, 1710, 1710, 1746, 1746, 1753, 1753, 2201, 2201, 2203, 2203, 3106, 3106, 3110, 3110, 3140, 3140, 3146, 3146, 3181, 3181, 3184, 3184, 3236, 3236, 3246, 3246, 3408, 3408, 3419, 3419, 3575, 3575, 3584, 3584], "q = (1/2, 1/2, 1/2)": [72, 72, 76, 76, 91, 91, 96, 96, 96, 96, 106, 106, 126, 126, 128, 128, 131, 131, 142, 142, 147, 147, 147, 147, 168, 168, 180, 180, 182, 182, 193, 193, 224, 224, 232, 232, 237, 237, 252, 252, 257, 257, 264, 264, 405, 405, 414, 414, 462, 462, 464, 464, 508, 508, 511, 511, 527, 527, 535, 535, 552, 552, 567, 567, 578, 578, 584, 584, 599, 599, 608, 608, 716, 716, 722, 722, 727, 727, 732, 732, 775, 775, 778, 778, 941, 941, 943, 943, 1119, 1119, 1137, 1137, 1284, 1284, 1286, 1286, 1426, 1426, 1432, 1432, 1446, 1446, 1456, 1456, 1500, 1500, 1507, 1507, 1520, 1520, 1536, 1536, 1561, 1561, 1578, 1578, 1648, 1648, 1680, 1680, 1705, 1705, 1709, 1709, 1746, 1746, 1752, 1752, 2202, 2202, 2202, 2202, 3106, 3106, 3110, 3110, 3143, 3143, 3144, 3144, 3180, 3180, 3184, 3184, 3236, 3236, 3246, 3246, 3408, 3408, 3419, 3419, 3575, 3575, 3584, 3584]}, "dispersion_cm-1": {"(ζ, 0, 0)": {"ζ = 0": [0, 0, 0, 44, 57, 67, 68, 77, 82, 91, 92, 103, 104, 106, 114, 118, 126, "…", 3433, 3575, 3577, 3594, 3595], "ζ = 1/4*": [48, 59, 63, 74, 75, 80, 82, 86, 95, 100, 101, 110, 111, 115, 123, "…", 3424, 3575, 3576, 3588, 3589], "ζ = 1/2": [48, 50, 71, 90, 92, 95, 97, 100, 106, 108, 110, 113, 115, 119, 123, "…", 3424, 3575, 3575, 3583, 3586]}, "(0, ζ, 0)": {"ζ = 0": [0, 0, 0, 44, 57, 67, 68, 77, 82, 91, 92, 102, 105, 106, 112, 118, 126, "…", 3439, 3575, 3577, 3589, 3598], "ζ = 1/4*": [13, 24, 37, 38, 64, 70, 74, 75, 81, 86, 87, 93, 101, 108, 112, "…", 3439, 3576, 3577, 3590, 3596], "ζ = 1/2": [25, 25, 46, 46, 72, 72, 78, 78, 81, 81, 87, 87, 95, 95, 114, 114, 127, 127, 131, 131, 141, 141, 153, 153, 162, 162, 180, 180, 185, 185, "…", 3267, 3267, 3422, 3422, 3437, 3437, 3576, 3576, 3593, 3593]}, "(0, 0, ζ)": {"ζ = 0": [0, 0, 0, 44, 57, 67, 68, 77, 82, 91, 92, 102, 104, 106, 112, 118, 126, "…", 3433, 3575, 3577, 3595, 3605], "ζ = 1/4*": [18, 22, 42, 47, 55, 58, 69, 81, 87, 89, 91, 93, 104, 108, 113, "…", 3433, 3576, 3577, 3597, 3604], "ζ = 1/2": [34, 34, 43, 43, 65, 65, 76, 76, 83, 83, 95, 95, 103, 103, 110, 110, 121, 121, 129, 129, 141, 141, 154, 154, 161, 161, 175, 175, 190, 190, "…", 3254, 3254, 3412, 3412, 3433, 3433, 3576, 3576, 3600, 3600]}}, "density_of_states": {"bin_width_cm-1": 200, "percent_of_modes": [20, 8, 17, 8, 3, 3, 3, 13, 8, 0, 0, 2, 0, 0, 0, 8, 3, 5, 0]}, "mean_frequency_cm-1": 1166, "mean_frequency_by_element_cm-1": {"C": 919, "H": 1728, "O": 474, "N": 619}, "debye_temperature_of_the_mean_frequency_K": 2236, "widest_gap_cm-1": 868, "branch_groups": [{"branches": 44, "range_cm-1": [0, 312], "kinetic_energy_percent": {"N": 64, "O": 16, "C": 12}}, {"branches": 4, "range_cm-1": [401, 420], "kinetic_energy_percent": {"H": 95}}, {"branches": 24, "range_cm-1": [460, 610], "kinetic_energy_percent": {"H": 52, "C": 23, "N": 18}}, {"branches": 8, "range_cm-1": [696, 735], "kinetic_energy_percent": {"H": 44, "C": 25, "N": 24}}, {"branches": 4, "range_cm-1": [761, 778], "kinetic_energy_percent": {"C": 65, "H": 18}}, {"branches": 4, "range_cm-1": [939, 952], "kinetic_energy_percent": {"N": 64, "O": 14, "C": 12, "H": 11}}, {"branches": 2, "range_cm-1": [1118, 1120], "kinetic_energy_percent": {"H": 51, "O": 26, "N": 22}}, {"branches": 2, "range_cm-1": [1134, 1144], "kinetic_energy_percent": {"H": 52, "O": 24, "N": 21}}, {"branches": 4, "range_cm-1": [1280, 1288], "kinetic_energy_percent": {"N": 80}}, {"branches": 8, "range_cm-1": [1397, 1464], "kinetic_energy_percent": {"H": 54, "C": 26, "N": 19}}, {"branches": 8, "range_cm-1": [1488, 1537], "kinetic_energy_percent": {"H": 81, "N": 13}}, {"branches": 4, "range_cm-1": [1555, 1603], "kinetic_energy_percent": {"C": 53, "H": 29, "O": 15}}, {"branches": 2, "range_cm-1": [1646, 1673], "kinetic_energy_percent": {"H": 66, "N": 19, "C": 13}}, {"branches": 10, "range_cm-1": [1680, 1765], "kinetic_energy_percent": {"H": 93}}, {"branches": 4, "range_cm-1": [2196, 2236], "kinetic_energy_percent": {"C": 66, "N": 33}}, {"branches": 4, "range_cm-1": [3104, 3125], "kinetic_energy_percent": {"H": 95}}, {"branches": 4, "range_cm-1": [3136, 3169], "kinetic_energy_percent": {"H": 93}}, {"branches": 4, "range_cm-1": [3177, 3212], "kinetic_energy_percent": {"H": 93}}, {"branches": 2, "range_cm-1": [3232, 3238], "kinetic_energy_percent": {"H": 92}}, {"branches": 2, "range_cm-1": [3245, 3273], "kinetic_energy_percent": {"H": 92}}, {"branches": 4, "range_cm-1": [3406, 3439], "kinetic_energy_percent": {"H": 95}}, {"branches": 4, "range_cm-1": [3575, 3608], "kinetic_energy_percent": {"H": 91}}], "zero_point_energy_meV_per_atom": 216.8, "vibrational_free_energy_meV_per_atom": {"50 K": 217, "100 K": 215, "200 K": 209, "298 K": 199, "600 K": 148, "1000 K": 43}, "vibrational_entropy_J_per_K_mol_atoms": {"50 K": 1.1, "100 K": 3.5, "200 K": 7.9, "298 K": 11.6, "600 K": 20.7, "1000 K": 29.5}, "isochoric_heat_capacity_J_per_K_mol_atoms": {"50 K": 2.2, "100 K": 4.8, "200 K": 8.2, "298 K": 10.5, "600 K": 15.4, "1000 K": 19.0}, "isochoric_specific_heat_at_298_K_J_per_g_K": 1.34, "mean_on_site_force_constant_N_per_m": {"C": 909, "H": 255, "O": 405, "N": 763}, "rms_displacement_along_one_axis_at_298_K_Å": null, "rms_displacement_along_one_axis_at_0_K_Å": null, "rms_displacement_by_axis_at_298_K_Å": null}, "ground_state": {"method": "r²SCAN+rVV10", "program": "dft", "energy_above_hull_meV_per_atom": 65, "magnetic_order": "none"}, "notes_on_the_results": {"notes": ["For the interpolation, each force constant, apart from the dipoles' part, which is summed by Ewald's method, is shared among its pair's periodic images, with weights that fall as the seventh power of their distance, and the shares are then adjusted to meet Born and Huang's conditions of rotational invariance and zero stress. That leaves the modes at the superlattice's own wavevectors as they were calculated.", "Calculated apart, the lowest mode is 31 cm⁻¹ at q = (1/5, 0, −2/5), where the interpolation gives 33.", "The mode of 25 cm⁻¹ at q = (0, 1/2, 0) is within the calculation's noise of zero, and so might be imaginary.", "The zone's boundary is listed only where a wave doubles the cell. The softest mode there has 55% of its kinetic energy on N, 20% on C and 19% on O.", "A mode at Γ or on the zone's boundary is too soft, beside the calculation's noise, to be sure of its frequency or that it's real, so the displacements are unsettled and may be far off, and the sums at 50 to 200 K are less sure than the rest.", "The dispersion's lines are in the reciprocal axes of the conventional cell, and run from Γ up to the wave that doubles the primitive cell. A point with * is interpolated, which is least sure for the lowest branches, and can make a real mode imaginary, or an imaginary one real. At ζ = 0 the longitudinal modes have their shift for that direction. On a superlattice under 10 Å across, a low mode with * can be off by half or more, as one was in our test of HfVGe. Only the lowest and the highest modes are listed, and … stands for the rest.", "The remaining notes are on the crystal's structure and ground state.", "Its volume ends 6% smaller than in the measured structure from which it began. The calculation leaves out thermal and zero-point expansion."]}, "run_times": {"this_property": ["r²SCAN+rVV10 single point, 393 runs: from 8 s (52 atoms, 32 k-points) to 1.8 min (260 atoms, 9 k-points) on 16 vCPUs, summing to 2.7 h.", "r²SCAN DFPT permittivity and Born charges with their ground state (52 atoms, 24 k-points, further k-points of its own for the field's response): 18 s on 16 vCPUs (Intel Xeon).", "phonopy, phonon spectrum and thermal properties from given force constants (52 atoms): 33 s on 4 vCPUs (AMD EPYC).", "phonopy, phonon spectrum and thermal properties from given force constants (52 atoms): 6.4 min on 1 vCPU (Intel Xeon).", "phonopy, phonon density of states from given force constants (52 atoms): 95 s on 1 vCPU (Intel Xeon).", "phonopy, phonon dispersion from given force constants (52 atoms): 6 s on 1 vCPU (Intel Xeon).", "Together these used 44 vCPU-hours."]}}